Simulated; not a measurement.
{"formula": "Ti5B2Te", "space_group": "I4/mcm", "property": "a calculation that gave no result", "of": {"calculation": "magnetocrystalline anisotropy", "settings": {"functional": "r2SCAN", "self-consistent": false}}, "method": {"name": "magnetocrystalline anisotropy, for the crystal as relaxed in r²SCAN", "program": "dft"}, "caution": "The crystal's structure or ground state is in some doubt; see the notes after the results.", "structure": {"cell": {"a": 6.195, "c": 11.994}, "sites": [["Ti", "4c", 0, 0, 0], ["Ti", "16l", 0.1712, 0.6712, 0.1247], ["B", "8h", 0.388, 0.888, 0], ["Te", "4a", 0, 0, 0.25]], "relaxed_in": "r²SCAN", "starting_structure": "a calculated one from the Alexandria database"}, "ground_state": {"method": "r²SCAN", "program": "dft", "energy_above_hull_meV_per_atom": 47, "magnetic_order": "ferromagnetic", "kind_of_order_is_decided_in_this_method": false}, "notes_on_the_results": {"notes": ["The anisotropy is not settled, since the spins' response to spin–orbit coupling could not be solved.", "The remaining notes are on the crystal's structure and ground state.", "The magnetic order is undecided, since the lowest states are too close to rank with confidence. DFT often gives a metal weak moments that the real one lacks, so this one's may not be real."]}, "run_times": {"this_calculation": ["r²SCAN single point with force-theorem magnetic anisotropy, stopped by an error (16 atoms, 6×6×6 k-mesh, spin-polarised): 38 s on 16 vCPUs (AMD EPYC)."]}}